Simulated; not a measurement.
{"formula": "Y4Ga2N", "space_group": "I4/mmm", "property": "relaxed structure and formation energy", "method": {"name": "r²SCAN", "program": "dft", "known_error": "On alloys and other crystals with few anions or none in our tests, it missed measured formation enthalpies by 0.05 eV per atom and volumes by 1.5% on average. Its competing phases and elements may have used one too. Put on one zero, their energies agreed within 0.13 meV per atom in nine of ten, but about one magnetic run in fifty ended in another state."}, "notes": ["A learned potential took the relaxation's first steps, and DFT finished it. No distortion of lower symmetry was looked for, except any that an order of spins or orbitals brings, so the crystal may be unstable against one.", "The hull is built from a list of measured and predicted phases of these elements, in the same method. Most of those were relaxed by a learned potential and then loosely by DFT, which in a few left the potential's cell as it was.", "In our tests the cohesive energies of 22 transition metals missed by 0.4 eV per atom on average, and a compound carries its elements' errors in proportion.", "The states at the Fermi level are averaged over about 0.1 eV.", "A label such as Y1 counts that element's sites, in the structure's order.", "The formation energy is relative to hcp Y (ferromagnetic in r²SCAN, unlike the real metal; the moments lower it by about 40 meV per atom), α-Ga and N₂ molecules.", "Our list of phases has no other structure of this formula, so none was compared."], "structure": {"cell": {"a": 4.64, "c": 15.15}, "sites": [["Y", "4c", 0, 0.5, 0], ["Y", "4e", 0, 0, 0.1705], ["Ga", "4e", 0, 0, 0.3662], ["N", "2a", 0, 0, 0]], "relaxed_in": "r²SCAN", "before_relaxation": {"source": "a calculated one from the Alexandria database", "space_group": "I4/mmm", "cell": {"a": 4.671, "c": 15.137}, "sites": [["Y", "4c", 0, 0.5, 0], ["Y", "4e", 0, 0, 0.17], ["Ga", "4e", 0, 0, 0.3667], ["N", "2a", 0, 0, 0]]}}, "values": {"formation_energy_eV_per_atom": -0.943, "energy_above_hull_meV_per_atom": 83, "cohesive_energy_eV_per_atom": 4.79, "band_gap_eV": 0.0, "states_at_fermi_level_per_eV_per_atom": 0.44, "unenhanced_sommerfeld_coefficient_mJ_per_K2_per_mol_of_atoms": 1.03, "density_g_per_cm3": 5.18, "volume_Å3_per_atom": 23.3, "magnetic_order": "none", "dimensions_of_bonding": 3, "is_polar": false, "nearest_neighbours_Å": {"Y–N": 2.32, "Y–Ga": 2.96}, "neighbours": {"Y1": "2 N at 2.32 Å (180° apart), 4 Ga at 3.08 Å and 8 Y (4 at 3.28 and 4 at 3.47 Å)", "Y2": "1 N at 2.58 Å, 5 Ga (1 at 2.96 and 4 at 3.33 Å) and 4 Y at 3.47 Å", "Ga": "9 Y (1 at 2.96, 4 at 3.08 and 4 at 3.33 Å)", "N": "6 Y (4 at 2.32 and 2 at 2.58 Å) [NY₆ octahedron, uneven bonds]"}, "lowest_mixture_of_other_formulas": [{"formula": "Y3Ga2", "space_group": "I4/mcm", "share_of_atoms": 0.714, "formation_energy_eV_per_atom": -0.653, "structure_is_from": "the Materials Project"}, {"formula": "YN", "space_group": "Fm-3m", "share_of_atoms": 0.286, "formation_energy_eV_per_atom": -1.959, "structure_is_from": "the Materials Project"}], "energy_above_that_mixture_meV_per_atom": 83}, "notes_on_the_results": {"notes": ["No lower state came from starting with parallel or opposed spins."]}, "run_times": {"relaxation_and_ground_state": ["The learned potential PET-MAD, first guess at the structure, which DFT may not use (7 atoms): 12 s on 4 vCPUs (AMD EPYC).", "r²SCAN single point, 10 runs: from 7 s (7 atoms, 243 k-points, light settings) to 27 s (14 atoms, 128 k-points, spin-polarised, light settings) on 4 vCPUs (AMD EPYC), summing to 2.4 min.", "r²SCAN single point, 2 runs (14 atoms, 128 k-points, spin-polarised, light settings): 14 s each on 16 vCPUs (AMD EPYC).", "r²SCAN relaxation (7 atoms, 243 k-points, 5 steps): 14 s on 4 vCPUs (AMD EPYC).", "r²SCAN single point with band energies (7 atoms, 288 k-points, bands at 128 k-points): 13 s on 4 vCPUs (AMD EPYC).", "Together these used 20 vCPU-minutes."]}}